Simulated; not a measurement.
{"formula": "Hf2Rh2In", "space_group": "P4/mbm", "property": "Bader charges", "method": {"name": "r²SCAN, with Bader's analysis of the density", "program": "our DFT code", "known_error": "In our tests on over 100 crystals, our DFT code's and VASP's mean charges of an element differed by 0.01 e in the median, and by about 0.3 e at most, in perchlorates, where our DFT code's match a calculation with all the electrons."}, "notes": ["A Bader charge is not an oxidation state: in a salt it's usually smaller, and in an alloy it also counts how the atoms share the space.", "Our own script averages the atoms' charges, and gives any maximum of the density on a bond between two like atoms of a non-metal or metalloid to those atoms.", "Electrons between the atoms, as in an electride, count as an atom's unless the density has a maximum there.", "The values leave out spin–orbit coupling."], "structure": {"cell": {"a": 7.569, "c": 3.201}, "sites": [["Hf", "4g", 0.163, 0.663, 0], ["Rh", "4h", 0.367, 0.867, 0.5], ["In", "2b", 0, 0, 0.5]], "relaxed_in": "r²SCAN", "starting_structure": "a calculated one from the Open Quantum Materials Database"}, "values": {"mean_charges_e": {"Hf": 1.64, "Rh": -1.56, "In": -0.16}, "mean_basin_volumes_Å3": {"Hf": 13.7, "Rh": 21.3, "In": 21.8}}, "ground_state": {"method": "r²SCAN", "program": "our DFT code", "energy_above_hull_meV_per_atom": 27, "magnetic_order": "none"}, "run_times": {"this_property": ["Our DFT code, r²SCAN single point with Bader charges (10 atoms, 500 k-points): 35 s on 4 vCPUs (AMD EPYC)."]}}